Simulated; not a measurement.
{"material": "amorphous Zn₇₄Ga₂₆ oxide", "nominal_atomic_percent": {"Ga": 12.21, "O": 53.05, "Zn": 34.74}, "how_its_cells_were_made": "The learned potential PET-MAD-S 1.6 cooled 6 melts of about 98 atoms (starting temperature 2700 to 3100 K) at 60 to 69 K/ps, with its pressure corrected to DFT's, to 45% of their starting temperature, and then to 300 K in a few ps. VASP, in r²SCAN+rVV10 without spin, then relaxed each glass's atoms and volume at 0 K. Springs kept the hot anions from pairing. So fast a quench leaves more disorder than a real glass has, and the composition may really crystallise or unmix.", "cell": "Number 5 of 6. One cell's values scatter about the glass's.", "atoms_in_the_cell": {"Ga": 12, "O": 52, "Zn": 34}, "structure": {"method": "A learned potential's quench, last relaxed in r²SCAN+rVV10 by our DFT code.", "cubic_cell_side_angstrom": 10.583, "positions_angstrom": {"Ga": [[9.38, 9.71, 3.28], [4.86, 7.0, 10.36], [1.18, 7.71, 3.81], [10.45, 9.83, 9.32], [7.03, 5.26, 4.91], [2.08, 6.69, 1.03], [5.64, 2.94, 3.84], [6.88, 8.63, 5.2], [10.41, 2.04, 2.72], [4.53, 4.32, 6.54], [6.24, 2.2, 0.49], [0.93, 8.75, 7.07]], "O": [[1.39, 1.26, 2.02], [7.28, 3.2, 9.82], [4.32, 4.07, 8.35], [8.98, 5.55, 9.22], [5.38, 8.74, 6.53], [0.39, 6.13, 0.58], [0.49, 7.44, 5.83], [5.6, 8.66, 3.83], [10.28, 10.15, 7.35], [1.99, 8.3, 1.87], [9.11, 0.71, 2.32], [5.01, 2.82, 5.69], [3.07, 6.45, 10.08], [0.49, 9.43, 3.88], [1.44, 10.57, 9.99], [7.59, 6.96, 4.25], [6.39, 3.06, 2.05], [4.25, 0.86, 7.67], [7.94, 7.97, 6.7], [6.19, 6.54, 9.11], [10.56, 6.43, 3.34], [8.66, 8.66, 1.95], [8.09, 5.85, 1.14], [0.57, 3.54, 3.74], [8.67, 8.94, 9.6], [5.2, 5.22, 0.54], [0.69, 8.16, 8.8], [9.68, 1.69, 4.61], [5.52, 5.08, 3.63], [10.21, 3.26, 1.19], [7.48, 3.52, 4.41], [7.43, 0.74, 7.4], [3.28, 10.46, 4.43], [8.21, 9.8, 4.69], [4.22, 8.82, 9.79], [3.92, 10.39, 1.64], [9.69, 2.79, 7.52], [4.37, 2.42, 0.21], [1.63, 2.09, 6.18], [2.8, 7.24, 4.54], [6.71, 0.48, 0.29], [6.05, 1.1, 4.18], [1.91, 2.94, 9.46], [3.76, 2.88, 3.15], [8.89, 5.18, 5.84], [1.2, 5.2, 7.87], [6.07, 7.92, 0.87], [9.58, 0.89, 9.9], [2.61, 5.31, 2.17], [5.94, 5.5, 6.39], [2.63, 9.3, 6.81], [3.02, 4.73, 5.51]], "Zn": [[0.17, 6.38, 9.19], [3.65, 2.11, 8.98], [5.87, 1.33, 6.53], [5.43, 9.73, 0.49], [2.03, 10.23, 2.96], [1.03, 3.18, 7.72], [10.33, 1.21, 6.33], [0.68, 1.78, 10.58], [7.9, 1.19, 4.21], [8.47, 10.35, 0.6], [3.99, 4.08, 1.48], [8.36, 1.83, 8.7], [4.2, 9.5, 8.02], [7.86, 7.17, 10.08], [9.07, 4.63, 7.62], [2.9, 0.65, 6.19], [1.72, 5.97, 6.17], [2.65, 9.45, 0.29], [8.21, 9.6, 7.7], [9.46, 3.65, 4.84], [6.58, 5.02, 1.94], [4.94, 10.42, 3.33], [5.96, 4.58, 9.37], [8.89, 4.27, 0.18], [2.66, 4.79, 9.21], [3.73, 5.72, 3.82], [9.58, 6.96, 1.76], [9.24, 7.04, 5.42], [0.61, 4.76, 2.24], [3.88, 8.69, 5.2], [6.88, 7.79, 2.57], [2.33, 3.06, 4.55], [6.25, 7.15, 7.34], [3.29, 1.64, 1.69]]}}, "density": {"method": "The volume that VASP's r²SCAN+rVV10 gave after the learned potential's quench.", "known_error": "It was 4% from the measured density (root mean square) in 45 oxide glasses and dense films.", "g_per_cm3": 5.45}, "thermal_conductivity": {"method": "Calculated by the harmonic theory of Allen and Feldman, in r²SCAN+rVV10 without spin, by our plane-wave PAW DFT code. That relaxed the cell's atoms again at its volume, to 0.003 eV/Å, and found its force constants by perturbation theory, at 500 eV and Γ. They were interpolated to 4×4×4 wavevectors, with the long-ranged forces of the Born charges. A mode's diffusivity sums its couplings to the others by the heat flux, and we gave that sum's delta function a Gaussian's standard deviation of 0.98 meV, which is four spacings of the lower half of the modes. The modes have Bose–Einstein statistics, and the structure is frozen at every temperature. Anharmonicity, the long free paths of sound waves, any electrons' heat and a film's interfaces are left out.", "known_error": "It usually reads low, and it failed its check on films. For about 55 bulk oxide glasses at room temperature, it gave a median 0.8 of the measured value, and 0.65 to 1.1 for eight in ten. About a quarter of those were measured as diffusivities, which we multiplied by our own heat capacities. For 19 oxide and nitride films the median was 0.8 too, but that range was 0.5 to 1.6, and it predicted the changes between one laboratory's films no better than assuming none. In–Zn and In–Ga–Zn oxides read 0.45 to 0.75, and no oxide of Hf or Zr could be checked. Other temperatures are nearly unchecked, and the cold values can be much lower still, as Si₃N₄'s was at 100 K.", "at_300_k_w_per_m_k": 0.815, "along_x_y_and_z_at_300_k_w_per_m_k": [0.79, 0.852, 0.802], "by_temperature_w_per_m_k": {"100 K": 0.476, "150 K": 0.618, "200 K": 0.711, "250 K": 0.773, "300 K": 0.815, "400 K": 0.865, "500 K": 0.892, "600 K": 0.908}}, "dielectric_response": {"method": "Perturbation theory in r²SCAN+rVV10 by our DFT code, on a shifted 2×2×2 mesh, with the ions' part from the harmonic modes at Γ. One soft mode can dominate that part in a cell.", "known_error": "These weren't themselves checked against measurements. In 356 oxide cells both constants were a median 2% above those of a method in VASP, whose static constant erred by about 25% against measured oxides. That one was 1.6 to 1.8 times too high for five of nine films with much La or Zr, and only 0.4 to 0.6 of the four highest measured constants, those of Nb₂O₅, SrTa₂O₆, LaLuO₃ and a bismuth borate.", "electronic_dielectric_constant": 4.01, "static_dielectric_constant": 13.5, "mean_born_charges_e": {"Ga": 2.85, "O": -2.03, "Zn": 2.1}}, "run_times": ["r²SCAN+rVV10 relaxation, perturbation theory with a field and Allen–Feldman sums in our DFT code (98 atoms): 559 s on 16 vCPUs (AMD EPYC)."]}